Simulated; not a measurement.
{"property": "how strain changes a point defect's energies", "host": "fluorite-type CoSi2", "formula": "CoSi2", "defect": "Y on a site of Co", "symbol": "Y_Co", "method": "Plane-wave PAW DFT in our DFT code, in a supercell of 96 sites with 6×6×6 k-points, Methfessel–Paxton smearing of 0.2 eV and the defect's own symmetry, at 0 K and without vibrations, dispersion or spin–orbit coupling. It started on that site and was rattled and relaxed, and no other site was searched. PBEsol relaxed the atoms to 0.005 eV/Å without strain, and to 0.01 at each strain of the series. r²SCAN and RPBE each moved the atoms again, without strain. Each method has its own lattice and elastic constants, and its cutoff's middle is 390 eV in PBEsol, 570 eV in r²SCAN and 390 eV in RPBE. Each relaxed cell was searched for lower electronic states of that symmetry. A strained one starts from the unstrained structure and magnetic order, so another form may come lower under strain. Dipoles come from the stress less the perfect supercell's, averaged over the defect's own symmetry.", "known_error": "On about 4×4×4 k-points the main method (PBEsol, or RPBE in Fe, Co and Ni) missed 63 measured volumes of solutes and vacancies in elemental metals by just over 25% of their mean size on average, with every clear sign right, which narrowly fails a mark that was set beforehand. It was worst in iron and for both vacancies that were checked, whose contractions came out about twice the measured ones. No compound was checked. The series' departures from straight lines depend on the k-mesh, and are unsure.", "definitions": "Strain and stress are positive in tension. The conventional cell's a lies along x and its b in the plane of x and y, and tensors are listed as xx, yy, zz, yz, xz and xy. The elastic dipole is minus the formation energy's slope in the strain, with the atoms' chemical potentials fixed. The relaxation volume is that energy's slope in the pressure, where 1 Å³ is 6.24 meV/GPa. It's the crystal's change of volume at a fixed number of sites. An atom's listed neighbours are only its nearest, and may leave out bonds that are over about a tenth longer. Under biaxial strain the crystal is a film on the named plane with a free face, and under uniaxial stress a bar along the named direction with free sides, both by linear elasticity. Slopes are for the printed orientation under each equivalent plane or direction. The series takes at each sign the one that lowers the energy most, as if the defect could turn.", "notes": ["At a biaxial strain of +2% in PBEsol, the defect may have changed its form, as an atom moved 0.71 Å."], "host_crystal": {"space_group": "Fm-3m", "a_b_c_Å": {"PBEsol": [5.312, 5.312, 5.312], "r²SCAN": [5.315, 5.315, 5.315], "RPBE": [5.391, 5.391, 5.391]}, "volume_per_atom_Å3": {"PBEsol": 12.49, "r²SCAN": 12.51, "RPBE": 13.05}, "bulk_modulus_GPa": {"PBEsol": 194, "r²SCAN": 197, "RPBE": 171}, "elastic_constants_in_PBEsol_GPa": {"C11": 263, "C12": 160, "C44": 96}}, "structure_in_PBEsol": {"point_group_within_0.04_Å": "m", "in_words": "One Y has 6 Si at 2.56 to 2.78 Å, and lies 0.86 Å from a site of Co, which in the perfect crystal has 8 neighbours at a mean 2.30 Å. The host's other largest moves are Si by 0.89 Å, Si by 0.89 Å, Si by 0.36 Å and Si by 0.36 Å.", "nearest_atoms_Å": ["Y 0.00 0.00 0.00", "Si 1.81 1.42 -1.12", "Si -1.81 1.42 -1.12", "Si -1.59 -2.00 -0.66", "Si 1.59 -2.00 -0.66", "Si 1.42 0.93 2.21", "Si -1.42 0.93 2.21"]}, "Bader_charges_and_volumes_in_PBEsol": "Y +1.22 e and 14.4 Å³; the perfect host's Co -1.17 e and 13.5 Å³; the perfect host's Si +0.58 e and 12.0 Å³", "elastic_dipole_eV": {"PBEsol": [27.1, 26.7, 23.1, -2.3, 0.0, 0.0], "r²SCAN": [31.1, 26.5, 26.5, -3.7, 0.0, 0.0], "RPBE": [27.5, 23.9, 23.9, -3.5, 0.0, 0.0]}, "relaxation_volume_Å3": {"PBEsol": 21.1, "r²SCAN": 22.7, "RPBE": 23.5}, "slopes_of_the_formation_energy": {"meV_per_%_of_biaxial_strain": {"(0 0 1)": {"PBEsol": -256, "r²SCAN": -257, "RPBE": -215}, "(0 1 0)": {"PBEsol": -176, "r²SCAN": -257, "RPBE": -215}, "(1 0 0)": {"PBEsol": -167, "r²SCAN": -156, "RPBE": -135}}, "meV_per_%_of_strain_under_uniaxial_stress": {"[1 0 0]": {"PBEsol": -82, "r²SCAN": -112, "RPBE": -90}, "[0 1 0]": {"PBEsol": -77, "r²SCAN": -49, "RPBE": -42}, "[0 0 1]": {"PBEsol": -27, "r²SCAN": -49, "RPBE": -42}}}, "agreement_of_the_methods": "Each of the defect's volumes and slopes has 3 methods. Of the 7 that aren't close to zero, they agree on every sign, and their range is a median 27% of the largest size. A repeat with PBEsol in VASP gave no value of the relaxation volume of the defect. Its run didn't finish.", "series_in_PBEsol": {"hydrostatic_pressure": {"volume_change_%": [-1.5, 0.0, 1.5], "pressure_GPa": [3.02, 0.0, -2.81], "defect": {"change_in_formation_energy_meV": [385, 0, -383], "mean_distance_from_Y_to_its_6_nearest_Si_Å": [2.647, 2.662, 2.679]}}, "biaxial_strain_on_(0 0 1)_unless_another_is_named": {"strain_%": [-2.0, -1.0, 0.0, 1.0, 2.0], "stress_GPa": [-4.57, -2.27, 0.0, 2.28, 4.63], "volume_change_per_unit_strain": 0.78, "defect": {"plane": ["(1 0 0)", "(1 0 0)", null, "(0 0 1)", "(0 0 1)"], "change_in_formation_energy_meV": [282, 147, 0, -276, -708], "mean_distance_from_Y_to_its_6_nearest_Si_Å": [2.654, 2.659, 2.662, 2.671, 2.688]}}, "uniaxial_stress_along_[1 0 0]_unless_another_is_named": {"strain_%": [-1.0, 0.0, 1.0], "stress_GPa": [-1.47, 0.0, 1.36], "volume_change_per_unit_strain": 0.24, "defect": {"direction": ["[0 0 1]", null, "[1 0 0]"], "change_in_formation_energy_meV": [18, 0, -94], "mean_distance_from_Y_to_its_6_nearest_Si_Å": [2.66, 2.662, 2.669]}}}, "run_times": ["PBEsol relaxation, in our DFT code (96 atoms): 267 s on 16 vCPUs (Intel Xeon).", "PBEsol relaxation and search for lower states of the perfect supercell, in our DFT code (96 atoms): 55 s on 16 vCPUs (AMD EPYC).", "PBEsol relaxation and search for lower states, in our DFT code (96 atoms): 752 s on 16 vCPUs (Intel Xeon).", "PBEsol relaxations and searches for lower states under strain of the perfect supercell, in our DFT code, 5 runs (96 atoms): 101 to 1,137 s each on 16 vCPUs (AMD EPYC, Intel Xeon).", "PBEsol relaxations and searches for lower states under strain, in our DFT code, in which at least one calculation stopped for want of memory, 3 runs (96 atoms): 308 to 1,172 s each on 16 vCPUs (AMD EPYC, Intel Xeon).", "PBEsol relaxations and searches for lower states under strain, in our DFT code, 3 runs (96 atoms): 1,255 to 2,600 s each on 32 vCPUs (Intel Xeon).", "r²SCAN relaxation and search for lower states of the perfect supercell, in our DFT code (96 atoms): 144 s on 16 vCPUs (AMD EPYC).", "r²SCAN relaxation and search for lower states, in our DFT code, in which at least one calculation stopped for want of memory (96 atoms): 706 s on 16 vCPUs (AMD EPYC).", "r²SCAN relaxation and search for lower states, in our DFT code (96 atoms): 1,113 s on 32 vCPUs (Intel Xeon).", "RPBE relaxation and search for lower states of the perfect supercell, in our DFT code (96 atoms): 84 s on 16 vCPUs (AMD EPYC).", "RPBE relaxation and search for lower states, in our DFT code, in which at least one calculation stopped for want of memory (96 atoms): 2,129 s on 16 vCPUs (Intel Xeon).", "RPBE relaxation and search for lower states, in our DFT code (96 atoms): 831 s on 32 vCPUs (Intel Xeon)."]}